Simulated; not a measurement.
{"material": "NbSn₂ on 6H-SiC(000-1)", "family": "contacts to silicon carbide", "design": {"semiconductor": "6H-SiC", "face": "(000-1)", "contact": "NbSn2"}, "name": "NbSn₂ on 6H-SiC(000-1)", "semiconductor": "6H-SiC", "semiconductor_face": "(000-1)", "contact": "NbSn2", "contact_structure": "relaxed from COD 1528219", "contact_space_group": "Fddd", "spin": "none, so any magnetic order is left out", "terminating_element": null, "segregated_element": null, "method": "Periodic cells of alternating semiconductor and contact, each with two interfaces and its own orientation of the contact, which takes the strain. The learned potential PET-MAD chose each cell's endings and arrangement. Our DFT code then relaxed all but the semiconductor's middle in r²SCAN (PAW, 480 eV). A barrier joins r²SCAN's Fermi level to the bulk's HSE06 band edges through the electrostatic potential in that middle, with spin–orbit coupling in the valence edge. It is the named face's, and the interface energy is the mean of that face's and the opposite one's. The interface energy is against the bulk semiconductor and the strained contact, whose strain energy is the learned potential's, at the chemical potentials given, which are in the middle of any range that is left free, and against the pure element for any added atoms. That with no reservoir has each cell at the potentials that favour it least, of those that the two crystals allow. A relaxation has settled once its forces are under 0.12 eV/Å and the next step promises under 0.03 eV, or once they are under 0.35 eV/Å and two steps have gained under 0.03 eV.", "check_against_measurements": {"summary": "This method failed its comparison with measurements on such contacts. Against 8 published barriers of cleanly laid or reacted contacts on bare 6H-SiC, it was 0.39 eV off (root mean square), and 0.18 eV too high on average. Seven more, on oxygen-covered 3C-SiC, were 0.71 eV too low. Over all 15, the difference between two contacts was 0.51 eV off, which is worse than the 0.41 eV of predicting none, and had the right sign in only 12 of 23 pairs that differ by 0.2 eV or more. Most compounds, and interface energies, are unchecked. The calculated gaps are 0.11 to 0.14 eV under the measured ones in Hara's thesis (Kyoto University). So these values are this method's, and aren't known to be a real contact's.", "properties": {}}, "notes": ["with one cell, the barrier is that of the arrangement found, and another search could give a different one", "on this polar face the barrier is rough, as the potential's slope in the semiconductor's middle is followed in a straight line to the face", "every interface is clean and at 0 K; the search lets the outer 3 to 4 Å of each crystal mix, which for a reactive metal can take up most or all of the contact, as that may be only 11 Å thick", "the search is short and can miss the lowest arrangement, and the barriers have no image lowering or band bending", "the k-mesh is shifted to leave out the zone's centre, so states at a band's very edge aren't sampled; a negative barrier means that the Fermi level lies in the band, and its size is rough", "VASP supplied the band edges' small steps from the k-mesh to the true extrema, and the spin–orbit shift", "the search could add or remove outer atoms, so the element that meets the contact needn't be the one that usually ends this face"], "electron_barrier_eV": 1.94, "hole_barrier_eV": 0.97, "hse06_band_gap_eV": 2.91, "interface_energy_J_per_m2": 1.55, "interface_energy_with_no_reservoir_J_per_m2": 1.93, "values_are": "means over the cells", "cells_without_a_result": 0, "barrier_standard_error_eV": 0.27, "barrier_standard_error_is": "from the 0.27 eV by which such a contact's cells usually scatter", "chemical_potentials_against_the_elements_eV": {"Si": -0.36, "C": -0.36, "Nb": -0.3, "Sn": -0.15}, "cells": [{"contact_face": "(001)", "contact_strains_percent": [-6.5, -6.6], "area_angstrom2": 24.6, "formula": "C24Nb8Si26Sn13", "electron_barrier_eV": 1.94, "hole_barrier_eV": 0.97, "interface_energy_J_per_m2": 1.55, "rough_electron_barrier_at_the_opposite_face_eV": 0.46, "k_mesh": [6, 6, 1], "largest_force_eV_per_angstrom": 0.082, "relaxation_settled": true, "thickest_mixed_layer_angstrom": 0.0, "contact_atoms": 21, "contact_atoms_over_3.6_angstrom_from_the_semiconductors": 14, "structure_from_the_learned_potential": {"lattice_angstrom": [[4.615, 2.664, 0.0], [-4.615, 2.664, 0.0], [-3.24, 0.407, 39.196]], "species": ["Sn", "Nb", "Nb", "Si", "Si", "Si", "C", "C", "C", "Si", "Si", "Si", "C", "C", "C", "Si", "Si", "Si", "C", "C", "C", "Si", "Si", "Si", "C", "C", "C", "Si", "Si", "Si", "C", "C", "C", "Si", "Si", "Si", "C", "C", "C", "Si", "Si", "Si", "C", "C", "C", "Si", "Si", "Si", "C", "C", "C", "Si", "Si", "Sn", "Nb", "Nb", "Sn", "Sn", "Sn", "Sn", "Nb", "Nb", "Sn", "Sn", "Sn", "Sn", "Nb", "Nb", "Sn", "Sn", "Sn"], "cartesian_positions_angstrom": [[3.072, 3.333, -12.929], [0.09, 3.612, -12.308], [1.437, 0.901, -12.371], [-3.054, 1.771, -10.356], [-0.023, 1.766, -10.363], [3.072, 1.792, -10.357], [-0.003, 3.554, -9.781], [1.537, 0.892, -9.784], [-1.54, 0.89, -9.729], [0.0, 3.554, -7.872], [-3.078, 3.556, -7.87], [3.077, 3.554, -7.846], [-1.539, 2.671, -7.258], [0.004, 5.327, -7.256], [1.534, 2.664, -7.256], [-1.538, 2.668, -5.349], [0.003, -0.001, -5.349], [1.537, 2.664, -5.349], [1.539, 0.889, -4.725], [-1.537, 0.889, -4.729], [0.0, 3.553, -4.725], [1.538, 0.888, -2.831], [-1.538, 0.888, -2.831], [0.0, 3.553, -2.831], [0.0, 1.776, -2.204], [1.538, 4.441, -2.204], [-1.538, 4.441, -2.204], [0.0, 1.776, -0.317], [1.538, 4.441, -0.317], [-1.538, 4.441, -0.317], [-1.538, 2.664, 0.307], [0.0, 0.0, 0.307], [1.538, 2.664, 0.307], [-1.538, 2.664, 2.2], [0.0, 0.0, 2.2], [1.538, 2.664, 2.2], [0.0, 1.776, 2.831], [1.538, 4.441, 2.831], [-1.538, 4.441, 2.831], [-0.002, 1.778, 4.721], [1.54, 4.435, 4.721], [-1.536, 4.44, 4.724], [1.533, 0.882, 5.332], [-1.534, 0.886, 5.356], [0.002, 3.554, 5.356], [1.521, 0.875, 7.216], [-1.522, 0.879, 7.262], [0.004, 3.566, 7.263], [-1.545, 2.664, 7.827], [1.538, 2.654, 7.825], [0.004, -0.001, 7.895], [1.722, 2.382, 9.676], [-1.684, 2.965, 9.676], [-4.592, 2.676, 10.212], [0.016, 2.672, 11.632], [-2.291, 1.338, 11.664], [-2.292, 4.001, 12.717], [0.776, 4.02, 14.163], [-0.738, 1.317, 14.162], [-2.29, 4.001, 15.707], [-4.597, 2.669, 16.66], [0.016, 2.67, 16.718], [-2.29, 1.336, 17.672], [-0.76, 4.005, 19.196], [0.788, 1.334, 19.199], [-2.283, 1.345, 20.668], [-2.297, 4.012, 21.704], [-4.595, 2.659, 21.757], [-0.006, 2.664, 22.534], [2.987, 2.801, 24.173], [-3.046, 2.758, 24.27]]}, "structure_relaxed_in_r2scan": {"lattice_angstrom": [[4.615, 2.664, 0.0], [-4.615, 2.664, 0.0], [-3.095, 0.236, 39.346]], "species": ["Sn", "Nb", "Nb", "Si", "Si", "Si", "C", "C", "C", "Si", "Si", "Si", "C", "C", "C", "Si", "Si", "Si", "C", "C", "C", "Si", "Si", "Si", "C", "C", "C", "Si", "Si", "Si", "C", "C", "C", "Si", "Si", "Si", "C", "C", "C", "Si", "Si", "Si", "C", "C", "C", "Si", "Si", "Si", "C", "C", "C", "Si", "Si", "Sn", "Nb", "Nb", "Sn", "Sn", "Sn", "Sn", "Nb", "Nb", "Sn", "Sn", "Sn", "Sn", "Nb", "Nb", "Sn", "Sn", "Sn"], "cartesian_positions_angstrom": [[3.054, 3.363, -13.001], [0.092, 3.616, -12.371], [1.416, 0.94, -12.397], [-3.063, 1.763, -10.39], [-0.016, 1.756, -10.391], [3.072, 1.802, -10.397], [-0.009, 3.551, -9.773], [1.544, 0.889, -9.769], [-1.541, 0.894, -9.737], [-0.003, 3.553, -7.874], [-3.076, 3.553, -7.871], [3.076, 3.554, -7.862], [-1.539, 2.667, -7.253], [0.002, 5.328, -7.254], [1.534, 2.664, -7.255], [-1.538, 2.667, -5.351], [0.002, -0.001, -5.351], [1.536, 2.663, -5.352], [1.539, 0.888, -4.725], [-1.539, 0.888, -4.73], [-0.0, 3.553, -4.725], [1.538, 0.888, -2.831], [-1.538, 0.888, -2.831], [0.0, 3.553, -2.831], [0.0, 1.776, -2.204], [1.538, 4.441, -2.204], [-1.538, 4.441, -2.204], [0.0, 1.776, -0.317], [1.538, 4.441, -0.317], [-1.538, 4.441, -0.317], [-1.538, 2.664, 0.307], [0.0, 0.0, 0.307], [1.538, 2.664, 0.307], [-1.538, 2.664, 2.2], [0.0, 0.0, 2.2], [1.538, 2.664, 2.2], [0.0, 1.776, 2.831], [1.538, 4.441, 2.831], [-1.538, 4.441, 2.831], [-0.004, 1.779, 4.724], [1.538, 4.438, 4.724], [-1.537, 4.442, 4.726], [1.533, 0.886, 5.334], [-1.537, 0.888, 5.356], [0.001, 3.555, 5.354], [1.522, 0.879, 7.22], [-1.526, 0.884, 7.262], [0.002, 3.566, 7.26], [-1.544, 2.667, 7.84], [1.536, 2.66, 7.839], [0.002, 0.002, 7.883], [1.689, 2.38, 9.689], [-1.69, 2.956, 9.689], [-4.608, 2.669, 10.188], [0.001, 2.67, 11.644], [-2.304, 1.334, 11.674], [-2.304, 4.001, 12.69], [0.758, 4.011, 14.21], [-0.755, 1.327, 14.21], [-2.306, 4.006, 15.722], [-4.611, 2.672, 16.676], [-0.002, 2.672, 16.819], [-2.308, 1.336, 17.736], [-0.77, 4.011, 19.271], [0.776, 1.347, 19.268], [-2.286, 1.354, 20.741], [-2.303, 4.023, 21.758], [-4.602, 2.672, 21.835], [-0.014, 2.675, 22.617], [2.969, 2.81, 24.247], [-3.067, 2.766, 24.342]]}}], "notes_on_the_results": {"notes": ["the search could add or remove atoms at the chemical potentials given, as if from a reservoir, and the interface energy includes what that gained; had the two crystals been their only source, with pure elements left over, the same cells would give 1.93 J/m², or less if those elements reacted in turn"]}, "run_times": ["structure search with the learned potential PET-MAD (71 atoms): 456 s on 16 vCPUs (AMD EPYC).", "r²SCAN relaxation in our DFT code (71 atoms): 146 s on 16 vCPUs (Intel Xeon).", "r²SCAN single point in our DFT code (71 atoms): 147 s on 16 vCPUs (Intel Xeon)."]}